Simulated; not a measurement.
{"formula": "Na2CaZrSe4", "space_group": "P2/m", "property": "relaxed structure and formation energy", "method": {"name": "r²SCAN+rVV10", "program": "dft"}, "notes": ["A learned potential took the relaxation's first steps, and DFT finished it. No distortion of lower symmetry was looked for, except any that an order of spins or orbitals brings, so the crystal may be unstable against one.", "The hull is built from a list of measured and predicted phases of these elements, in the same method. Most of those were relaxed by a learned potential and then loosely by DFT, which in a few left the potential's cell as it was.", "In our tests the cohesive energies of 22 transition metals missed by 0.4 eV per atom on average, and a compound carries its elements' errors in proportion.", "A label such as Na1 counts that element's sites, in the structure's order.", "The formation energy is relative to bcc Na, fcc Ca, ω-Zr (lower in r²SCAN+rVV10 than its usual form) and trigonal Se.", "Our list of phases has no other structure of this formula, so none was compared."], "caution": "Some of these results are doubtful; see the notes after them.", "structure": {"cell": {"a": 7.055, "b": 4.015, "c": 7.195, "beta": 108.29}, "sites": [["Na", "1a", 0, 0, 0], ["Na", "1e", 0.5, 0.5, 0], ["Ca", "1f", 0, 0.5, 0.5], ["Zr", "1g", 0.5, 0, 0.5], ["Se", "2m", 0.2654, 0, 0.7299], ["Se", "2n", 0.2749, 0.5, 0.2745]], "relaxed_in": "r²SCAN+rVV10", "before_relaxation": {"source": "a calculated one from the Alexandria database", "space_group": "P2/m", "cell": {"a": 7.13, "b": 4.053, "c": 7.327, "beta": 108.08}, "sites": [["Na", "1a", 0, 0, 0], ["Na", "1e", 0.5, 0.5, 0], ["Ca", "1f", 0, 0.5, 0.5], ["Zr", "1g", 0.5, 0, 0.5], ["Se", "2m", 0.2651, 0, 0.7273], ["Se", "2n", 0.2766, 0.5, 0.2775]]}}, "values": {"formation_energy_eV_per_atom": -1.716, "energy_above_hull_meV_per_atom": 26, "cohesive_energy_eV_per_atom": 4.37, "band_gap_eV": 0.96, "gap_is_direct": true, "least_direct_gap_eV": 0.96, "density_g_per_cm3": 4.23, "volume_Å3_per_atom": 24.19, "magnetic_order": "none", "dimensions_of_bonding": 3, "is_polar": false, "nearest_neighbours_Å": {"Zr–Se": 2.68, "Ca–Se": 2.89, "Na–Se": 2.9}, "neighbours": {"Na1": "6 Se (4 at 3.05 and 2 at 3.09 Å) [NaSe₆ octahedron, angles 82 to 98°]", "Na2": "6 Se (2 at 2.90 and 4 at 2.92 Å) [NaSe₆ octahedron, angles 82 to 98°]", "Ca": "6 Se at 2.89 Å [CaSe₆ octahedron, angles 84 to 96°]", "Zr": "6 Se (2 at 2.68 and 4 at 2.75 Å) [ZrSe₆ octahedron, angles 86 to 94°]", "Se1": "1 Zr at 2.68 Å, 2 Ca at 2.89 Å and 3 Na (2 at 2.92 and 1 at 3.09 Å)", "Se2": "2 Zr at 2.75 Å, 1 Ca at 2.89 Å and 3 Na (1 at 2.90 and 2 at 3.05 Å)"}, "lowest_mixture_of_other_formulas": [{"formula": "Na2ZrSe3", "space_group": "C2/m", "share_of_atoms": 0.75, "formation_energy_eV_per_atom": -1.544, "structure_is_from": "the Materials Project"}, {"formula": "CaSe", "space_group": "Fm-3m", "share_of_atoms": 0.25, "formation_energy_eV_per_atom": -2.337, "structure_is_from": "the Materials Project"}], "energy_above_that_mixture_meV_per_atom": 26}, "notes_on_the_results": {"notes": ["Through its 6 Se, Na1 shares edges with 6 Na, 4 Ca and 2 Zr, and corners with 6 Zr. Through its 6 Se, Na2 shares edges with 6 Na, 2 Ca and 4 Zr, and corners with 6 Ca. Through its 6 Se, Ca shares edges with 6 Na, 2 Ca and 4 Zr, and corners with 6 Na. Through its 6 Se, Zr shares edges with 6 Na, 4 Ca and 2 Zr, and corners with 6 Na.", "No moments survive from a start with parallel spins.", "The band gap is direct, at Γ.", "At its size, the gap in r²SCAN+rVV10 is typically 20 to 40% too narrow, by our tests, and can be under half the real one."], "on_the_method": {"known_error": "On compounds with a large volume per atom in our tests, it missed measured formation enthalpies by 0.06 eV per atom and volumes by 1.7% on average. Its competing phases and elements may have used any of our builds. Put on one zero, their energies agreed within 0.13 meV per atom in nine of ten, but about one magnetic run in fifty ended in another state."}}, "run_times": {"relaxation_and_ground_state": ["The learned potential PET-MAD, first guess at the structure, which DFT may not use (8 atoms): 15 s on 4 vCPUs (AMD EPYC).", "r²SCAN+rVV10 single point, 2 runs (8 atoms): 14 s (54 k-points, spin-polarised) and 17 s (210 k-points) on 4 vCPUs (Intel Xeon).", "r²SCAN+rVV10 single point (8 atoms, 256 k-points): 15 s on 16 vCPUs (Intel Xeon).", "r²SCAN+rVV10 relaxation (8 atoms, 96 k-points, 5 steps): 5 s on 16 vCPUs (AMD EPYC).", "r²SCAN+rVV10 single point with band energies (8 atoms, 120 k-points, bands at 210 k-points): 14 s on 16 vCPUs (Intel Xeon).", "r²SCAN+rVV10 single point with band energies (8 atoms, 120 k-points, bands at 15 k-points): 13 s on 4 vCPUs (Intel Xeon).", "Together these used 13 vCPU-minutes."]}}